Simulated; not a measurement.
{"material": "amorphous Ge₃₃Se₆₇", "family": "selector and phase-change alloys", "design": {"base": "Se", "second": "Ge", "second_percent": 33, "third": null, "third_percent": 0, "fourth": null, "fourth_percent": 0}, "nominal_atomic_percent": {"Ge": 33.0, "Se": 67.0}, "method": "One cell of this glass, which learned potentials quenched from the melt and DFT then relaxed. One cell's values scatter about the glass's. The melts were cooled under a load, which was chosen to bring six trial glasses near their measured densities. So fast a quench leaves more disorder than a real glass has, and the composition may really crystallise or unmix. VASP then calculated the cells in r²SCAN+rVV10 at one k-point, without spin. A cell counts as relaxed if no force is over 0.15 eV/Å. A learned potential proposes how the ions follow a strain or a field, and directions in which it slides are pinned. That can leave one cell's modulus a fifth too high. The moduli are Voigt's averages, an upper bound. Neighbours are counted within 0.4 Å of the sum of their covalent radii but not across four-membered rings, and their means are over the atoms. The mean bond length averages each kind of bond's median. The formation energy is from the elements' crystals and molecules, whose runs had their own cutoff and k-meshes, with no correction. The electrons' responses are plain r²SCAN's. The spectrum is of independent electrons on a finer mesh, with the empty bands raised by HSE06's shift. Tauc's line is fitted where α is 100,000 to 400,000 per cm. The index is at 1550 nm, from that spectrum alone. The index leaves out the defects' absorption, below the Tauc gap or under 0.25 eV in r²SCAN. A nearly gapless cell's index can be a fifth from the others'.", "check_against_measurements": {"summary": "Against measurements on chalcogenide films and glasses, this method's mean error, and its root-mean-square error in a change, were: density 3% low and 4% (32 cases, and 1 with no value); Young's modulus 14% low and 20% (32 cases); index 7% high and 11% (18 cases); dielectric constant κ 4% high and 24% (8 cases, and 2 with no value); Tauc gap 22% low and 29% (27 cases). Over amorphous materials of all sorts, they were 1% high and 2% for 50 bond lengths, and 1% high and 13% for 53 coordination numbers. Between like materials the Tauc gap did no better than predicting no change. There were too few cases to judge dielectric constant κ. No formation energy or thermal conductivity was compared.", "properties": {"density": {"bar": "met", "least_change_taken_as_resolved": "10%"}, "Young's modulus": {"bar": "missed, with an error in a change of 20%, against a bar of 13% and 44% for predicting no change", "least_change_taken_as_resolved": "22%"}, "refractive index": {"bar": "missed, with an error in a change of 11%, against a bar of 3.5% and 22% for predicting no change", "least_change_taken_as_resolved": "13%"}, "mean bond length": {"bar": "missed, with an error in a change of 2.7% among films, against a bar of 2% and 22% for predicting no change", "least_change_taken_as_resolved": "4%"}, "mean coordination number": {"bar": "missed, with an error in a change of 13% (15% among films), against a bar of 10% and 69% for predicting no change", "least_change_taken_as_resolved": "17%"}}, "failed": {"Tauc gap, between like materials": "an error in a change of 29%, against a bar of 9% and 24% for predicting no change"}}, "atoms_in_the_cell": {"Ge": 33, "Se": 67}, "density_g_per_cm3": 3.952, "youngs_modulus_gpa": 14.764, "mean_coordination": 2.66, "mean_bond_length_angstrom": 2.38, "formation_energy_ev_per_atom": -0.204, "bulk_modulus_gpa": 11.87, "shear_modulus_gpa": 5.71, "failures": [], "structure_from_the_learned_potential": {"cubic_cell_side_angstrom": 14.743, "positions_angstrom": {"Ge": [[13.846, 7.121, 1.263], [11.537, 14.352, 10.882], [2.269, 5.188, 8.502], [0.294, 7.744, 4.552], [12.699, 11.603, 11.556], [6.807, 6.691, 13.887], [0.983, 10.683, 4.891], [1.723, 1.848, 14.01], [2.64, 12.491, 7.544], [9.147, 6.799, 5.393], [6.915, 9.655, 14.617], [13.879, 1.58, 12.646], [7.926, 11.248, 3.016], [9.618, 13.352, 1.659], [0.501, 7.37, 9.718], [12.633, 7.532, 7.289], [4.605, 4.078, 11.142], [3.628, 4.376, 0.221], [11.238, 5.166, 2.98], [6.182, 12.72, 12.846], [7.782, 5.02, 2.451], [7.78, 6.157, 11.666], [3.53, 1.382, 4.164], [9.858, 10.478, 6.225], [10.349, 14.167, 5.878], [9.188, 0.688, 8.457], [3.771, 12.699, 10.867], [7.623, 3.407, 10.297], [13.609, 3.471, 0.863], [9.399, 7.909, 8.801], [5.23, 3.74, 4.888], [14.012, 9.2, 12.815], [2.924, 13.266, 4.071]], "Se": [[11.39, 12.071, 5.405], [12.207, 2.114, 14.25], [3.426, 3.261, 9.273], [14.29, 9.312, 0.424], [0.25, 11.149, 11.906], [11.25, 6.379, 8.828], [1.71, 11.683, 2.88], [10.419, 4.841, 5.216], [11.785, 7.407, 2.427], [0.966, 6.556, 2.624], [7.91, 11.122, 13.063], [11.018, 8.457, 5.502], [11.695, 14.246, 2.423], [9.867, 10.958, 1.696], [5.149, 8.354, 13.668], [9.74, 4.371, 1.32], [7.338, 3.267, 3.95], [6.026, 13.405, 10.575], [2.131, 14.389, 10.577], [7.996, 2.716, 8.089], [3.624, 5.492, 12.679], [7.731, 10.235, 5.191], [12.932, 1.472, 10.502], [11.767, 9.501, 12.08], [0.973, 2.572, 1.401], [12.996, 3.635, 3.138], [2.855, 7.347, 9.274], [0.32, 7.251, 12.07], [9.426, 4.447, 11.452], [8.929, 14.566, 14.445], [2.185, 8.749, 5.55], [7.77, 7.022, 7.292], [0.558, 14.581, 13.508], [8.452, 8.284, 10.926], [10.837, 0.909, 4.065], [5.972, 10.493, 1.893], [0.001, 5.099, 9.182], [4.923, 1.728, 6.066], [3.229, 10.988, 9.289], [2.86, 14.716, 8.355], [2.447, 5.157, 6.132], [8.236, 13.889, 6.921], [8.57, 7.958, 0.1], [11.882, 13.331, 12.984], [14.046, 9.049, 8.468], [7.956, 13.584, 3.324], [6.088, 2.339, 11.777], [13.81, 6.123, 5.796], [3.494, 3.564, 3.264], [4.354, 14.488, 2.667], [4.206, 12.213, 5.793], [4.033, 2.008, 14.227], [6.325, 4.749, 0.489], [11.371, 0.798, 7.566], [9.792, 10.256, 8.566], [3.944, 11.934, 13.122], [7.777, 7.192, 3.49], [12.223, 12.593, 9.46], [1.561, 0.306, 4.878], [6.244, 5.445, 9.892], [4.741, 5.745, 6.068], [9.209, 0.162, 10.763], [6.605, 14.41, 14.506], [0.776, 3.247, 12.35], [13.722, 9.678, 4.139], [13.576, 5.485, 14.345], [0.439, 12.144, 6.676]]}}, "structure_relaxed_by_dft": {"cubic_cell_side_angstrom": 14.782, "positions_angstrom": {"Ge": [[14.118, 7.048, 1.406], [11.565, 14.106, 10.992], [2.472, 5.142, 8.63], [0.239, 7.671, 4.8], [12.897, 11.445, 11.846], [6.851, 6.75, 13.836], [0.871, 10.666, 4.911], [1.71, 1.795, 14.079], [2.437, 12.514, 7.588], [8.953, 6.912, 5.205], [6.833, 9.762, 14.485], [13.882, 1.522, 12.695], [7.686, 11.394, 2.862], [9.568, 13.439, 1.598], [0.99, 7.456, 10.048], [12.827, 8.447, 7.426], [4.79, 3.958, 11.144], [3.665, 4.347, 0.17], [11.213, 5.254, 2.885], [6.12, 12.835, 12.804], [7.667, 5.002, 2.377], [7.911, 6.271, 11.631], [3.494, 1.366, 4.166], [9.538, 10.464, 5.933], [10.312, 14.092, 5.835], [9.29, 0.527, 8.504], [3.646, 12.759, 10.887], [7.849, 3.431, 10.347], [13.695, 3.519, 0.834], [9.445, 8.029, 8.651], [5.241, 3.72, 4.85], [14.467, 9.166, 13.121], [2.809, 13.297, 4.12]], "Se": [[11.184, 12.01, 5.177], [12.234, 2.202, 14.265], [3.665, 3.158, 9.246], [14.656, 9.253, 0.694], [0.401, 11.305, 12.408], [11.435, 6.86, 8.798], [1.598, 11.731, 2.916], [10.325, 4.991, 5.067], [11.927, 7.421, 2.251], [0.958, 6.333, 2.955], [7.84, 11.219, 12.92], [10.623, 8.567, 5.053], [11.63, 14.363, 2.414], [9.677, 11.02, 1.629], [5.133, 8.345, 13.549], [9.662, 4.592, 1.191], [7.292, 3.167, 3.792], [5.866, 13.55, 10.546], [1.951, 14.402, 10.635], [8.257, 2.653, 8.175], [3.716, 5.358, 12.634], [7.334, 10.485, 5.033], [12.903, 1.245, 10.571], [12.197, 9.251, 12.379], [0.955, 2.494, 1.446], [12.883, 3.615, 3.049], [3.322, 7.204, 9.372], [1.21, 7.538, 12.433], [9.585, 4.57, 11.499], [8.933, 14.609, 14.375], [2.171, 8.838, 5.623], [7.782, 6.964, 7.249], [0.497, 14.573, 13.63], [8.409, 8.397, 10.793], [10.693, 0.901, 4.062], [5.776, 10.682, 1.628], [0.293, 5.218, 9.522], [4.925, 1.706, 6.043], [3.13, 11.035, 9.317], [2.607, 14.747, 8.394], [2.458, 5.158, 6.24], [8.185, 13.945, 6.896], [8.514, 8.11, 0.08], [11.87, 13.186, 13.153], [14.621, 9.184, 9.061], [7.853, 13.742, 3.188], [6.354, 2.312, 11.835], [13.79, 6.417, 6.293], [3.49, 3.538, 3.233], [4.242, 14.471, 2.658], [4.074, 12.293, 5.88], [4.033, 1.938, 14.226], [6.349, 4.725, 0.315], [11.478, 0.453, 7.613], [9.393, 10.4, 8.279], [3.902, 12.019, 13.158], [7.279, 7.061, 3.479], [12.37, 12.295, 9.694], [1.501, 0.352, 4.926], [6.401, 5.381, 9.903], [4.738, 5.74, 6.016], [9.237, 14.678, 10.787], [6.608, 14.503, 14.469], [0.789, 3.152, 12.349], [13.734, 9.582, 4.106], [14.126, 5.517, 14.393], [0.266, 12.164, 6.66]]}}, "run_times": ["melt and quench on a learned NEP in LAMMPS, and an anneal on PET-MAD-S 1.6, 6 runs (100 atoms): 841 to 911 s each on 4 vCPUs (AMD EPYC).", "r²SCAN+rVV10 relaxation in VASP, 6 runs (100 atoms): 719 to 3,227 s each on 16 vCPUs (AMD EPYC, Intel Xeon).", "r²SCAN response to a field in VASP, 4 runs (100 atoms): 1,392 to 2,460 s each on 16 vCPUs (AMD EPYC).", "r²SCAN+rVV10 force constants in VASP, 4 runs (100 atoms): 354 to 859 s each on 16 vCPUs (AMD EPYC, Intel Xeon).", "r²SCAN+rVV10 elastic constants in VASP, 6 runs (100 atoms): 725 to 1,510 s each on 16 vCPUs (AMD EPYC, Intel Xeon).", "HSE06 levels in VASP, 4 runs (100 atoms): 120 to 255 s each on 16 vCPUs (AMD EPYC).", "r²SCAN optical spectrum in VASP, 4 runs (100 atoms): 504 to 810 s each on 16 vCPUs (AMD EPYC, Intel Xeon)."]}